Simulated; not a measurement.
{"formula": "LaAuGe", "space_group": "P-6m2", "property": "electric field gradients and quadrupole couplings", "method": {"name": "r²SCAN", "program": "dft", "known_error": "These runs use's own PAW data, which differ from the ground state's."}, "notes": ["The gradients are for atoms at rest. Vzz is the tensor's principal value of largest size. A coupling is the size of eQVzz/h, for the isotope's tabulated quadrupole moment Q (Stone, IAEA, INDC(NDS)-0833, 2021).", "Spin–orbit coupling is left out, which can move the gradients at and beside Au. In our tests it moved some heavy elements' by next to nothing, and Bi's in Bi₂Se₃ by over half."], "caution": "Some of these results are doubtful; see the notes after them.", "values": {"sites": {"La": {"Vzz_1e21_V_per_m2": -3.23, "asymmetry": 0.0, "isotope": "139La", "quadrupole_coupling_size_MHz": 16.1, "highest_NQR_line_MHz": 3.45}, "Au": {"Vzz_1e21_V_per_m2": 40.3, "asymmetry": 0.0, "Vzz_axis": "along c", "isotope": "197Au", "quadrupole_coupling_size_MHz": 532, "highest_NQR_line_MHz": 266}, "Ge": {"Vzz_1e21_V_per_m2": -5.41, "asymmetry": 0.0, "isotope": "73Ge", "quadrupole_coupling_size_MHz": 25.6, "highest_NQR_line_MHz": 4.27}}}, "structure": {"cell": {"a": 4.435, "c": 4.251}, "sites": [["La", "1a", 0, 0, 0], ["Au", "1d", "1/3", "2/3", 0.5], ["Ge", "1f", "2/3", "1/3", 0.5]], "relaxed_in": "r²SCAN", "starting_structure": "a guess, made by putting other elements into another crystal's structure, and relaxing or resizing it with learned potentials"}, "ground_state": {"method": "r²SCAN", "program": "dft", "energy_above_hull_meV_per_atom": 29, "magnetic_order": "none"}, "notes_on_the_results": {"notes": ["By Löwdin's projections in the DFT code, Au's d orbitals hold 9.55 electrons, and dxy + dx²−y² − (dxz + dyz)/2 − dz² is −0.05, with z along the axis of Vzz. These counts move charge from anions to cations, so they compare only between sites with like neighbours, and to about 0.03 electron. A positive imbalance makes Vzz more positive, but uneven p orbitals, which aren't counted, often outweigh it.", "The gradient at Au is less sure than the known error says. Those of linear gold(I) were 11 to 38% too small, and those of square-planar gold(III) up to 1.9 mm/s off, most of all where the measured one is near zero.", "At La and Ge, a coarser mesh of k-points may change the gradient by up to a quarter, or by 0.04 × 10²¹ V/m² where it is small.", "The remaining notes are on the crystal's structure and ground state.", "The crystal lies 29 meV per atom above another structure of this formula, a measured one (COD 1510164) in space group P6_3mc."]}, "run_times": {"this_property": ["r²SCAN single point with electric field gradients (3 atoms, 16,250 k-points): 2.3 min on 4 vCPUs (Intel Xeon).", "r²SCAN single point with electric field gradients on a coarser k-mesh as a check (3 atoms, 19×19×19 k-mesh): 42 s on 4 vCPUs (Intel Xeon).", "r²SCAN single point (3 atoms, 3,600 k-points): 37 s on 4 vCPUs (Intel Xeon).", "Together these used 15 vCPU-minutes."]}}